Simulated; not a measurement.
{"formula": "CoPd4Cu", "space_group": "P4/mmm", "property": "plasma frequency and Fermi velocity", "method": {"name": "r²SCAN", "program": "The DFT code and BoltzTraP2 26.3.1", "known_error": "In our tests on 28 metals, its plasma frequencies missed the measured ones by 13% in the median and were mostly too high, most of all in the magnets Fe and FeSn, at 1.7 and 2.6 times the measured."}, "notes": ["BoltzTraP2 interpolated the bands from 588 irreducible k-points. The sums over the Fermi surface are at 300 K, without spin–orbit coupling. The plasma frequency is Drude's, unscreened. All electrons are taken to have one mean free path λ, which isn't calculated. Correlations that make electrons heavier are left out.", "These are the figures of the magnetic order that is given, and can change much with that order.", "The remaining notes are on the crystal's structure and ground state.", "r²SCAN puts the magnetic metals Cr, Fe and Co too low in energy beside many of their compounds, so one that has been made can seem unstable, most of all where that element is among its competing phases.", "r²SCAN can give a metal moments that are too large, or that the real one lacks, and can choose the wrong order."], "caution": "The crystal's structure or ground state is in some doubt; see the notes after the results.", "structure": {"cell": {"a": 2.72, "c": 11.2}, "sites": [["Co", "1a", 0, 0, 0], ["Pd", "2g", 0, 0, 0.3415], ["Pd", "2h", 0.5, 0.5, 0.158], ["Cu", "1d", 0.5, 0.5, 0.5]], "relaxed_in": "r²SCAN", "starting_structure": "a calculated one from the Alexandria database"}, "values": {"plasma_frequency_eV": 6.26, "rms_fermi_velocity_1e5_m_per_s": 5.21, "resistivity_times_mean_free_path_1e-16_ohm_m2": 7.77, "lowest_plasma_frequency_eV": 5.14, "highest_plasma_frequency_eV": 6.74, "resistivity_times_mean_free_path_along_best_axis_1e-16_ohm_m2": 6.18, "resistivity_times_mean_free_path_along_worst_axis_1e-16_ohm_m2": 15.9, "spin_polarisation_of_current_percent": 25}, "ground_state": {"method": "r²SCAN", "program": "dft", "energy_above_hull_meV_per_atom": 5, "magnetic_order": "ferromagnetic", "kind_of_order_is_decided_in_this_method": false}, "notes_on_the_results": {"notes": ["The plasma frequency is 6.74 eV in the ab plane and 5.14 along c, with a root mean square of 6.26.", "The resistivity times λ is 6.18 × 10⁻¹⁶ Ω m² in the ab plane and 15.9 along c, with a harmonic mean of 7.77.", "The mean plasma frequency is 4.94 eV for the majority spin and 3.83 eV for the minority spin, which add in squares. In these sums the two spins have 0.17 and 0.59 states per eV and atom, with root-mean-square velocities of 8.76 and 3.62 × 10⁵ m/s. With one relaxation time, the current's spin polarisation is 25%, in favour of the majority spin.", "The remaining notes are on the crystal's structure and ground state.", "The magnetic order is undecided, since the lowest states are too close to rank with confidence."]}, "run_times": {"this_property": ["r²SCAN single point with band energies, 6 runs (6 atoms, 1,296 k-points, spin-polarised): from 13 s (bands at 98 k-points) to 26 s (bands at 320 k-points) on 16 vCPUs (AMD EPYC), summing to 1.8 min.", "BoltzTraP2, band interpolation and Boltzmann transport, 3 runs (6 atoms): from 57 s (21 bands, 225 irreducible k-points) to 63 s (22 bands, 588 irreducible k-points) on 4 vCPUs (AMD EPYC), summing to 3.0 min.", "Together these used 41 vCPU-minutes."]}}